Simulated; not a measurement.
{"formula": "MoMn2GeN", "space_group": "P4/mmm", "property": "relaxed structure and formation energy", "method": {"name": "r²SCAN", "program": "dft", "known_error": "On magnetic metals in our tests, it missed measured formation enthalpies by 0.08 eV per atom and volumes by 2% on average. Its competing phases and elements may have used any of our builds. Put on one zero, their energies agreed within 0.13 meV per atom in nine of ten, but about one magnetic run in fifty ended in another state."}, "notes": ["A learned potential took the relaxation's first steps, and DFT finished it. No distortion of lower symmetry was looked for, except any that an order of spins or orbitals brings, so the crystal may be unstable against one.", "The hull is built from a list of measured and predicted phases of these elements, in the same method. Most of those were relaxed by a learned potential and then loosely by DFT, which in a few left the potential's cell as it was.", "In our tests the cohesive energies of 22 transition metals missed by 0.4 eV per atom on average, and a compound carries its elements' errors in proportion.", "The states at the Fermi level are averaged over about 0.1 eV.", "Our list of phases has no other structure of this formula, so none was compared.", "r²SCAN can give a metal moments that are too large, or that the real one lacks, and can choose the wrong order."], "caution": "Some of these results are doubtful; see the notes after them.", "values": {"formation_energy_eV_per_atom": -0.266, "energy_above_hull_meV_per_atom": 114, "cohesive_energy_eV_per_atom": 4.42, "band_gap_eV": 0.0, "states_at_fermi_level_per_eV_per_atom": 0.55, "unenhanced_sommerfeld_coefficient_mJ_per_K2_per_mol_of_atoms": 1.31, "density_g_per_cm3": 7.68, "volume_Å3_per_atom": 12.65, "magnetic_order": "antiferromagnetic", "kind_of_order_is_decided_in_this_method": false, "net_moment_μB_per_formula_unit": 0.0, "dimensions_of_bonding": 3, "is_polar": false, "nearest_neighbours_Å": {"Mn–N": 1.96, "Mo–N": 2.05, "Mo–Ge": 2.78}, "neighbours": {"Mo": "2 N at 2.05 Å (180° apart), 4 Ge at 2.78 Å and 8 Mn at 2.84 Å", "Mn": "2 N at 1.96 Å (180° apart), 4 Mn at 2.78 Å, 4 Mo at 2.84 Å and 4 Ge at 2.84 Å", "Ge": "4 Mo at 2.78 Å and 8 Mn at 2.84 Å [cuboctahedron]", "N": "4 Mn at 1.96 Å and 2 Mo at 2.05 Å [NMn₄Mo₂ octahedron]"}, "shortest_distances_of_other_pairs_Å": {"Mo–Mo": 3.93, "Ge–Ge": 3.93}, "lowest_mixture_of_other_formulas": [{"formula": "Mn3GeN", "space_group": "Cmcm", "share_of_atoms": 0.6, "formation_energy_eV_per_atom": -0.401, "structure_is_by_analogy": true}, {"formula": "Mo3Ge", "space_group": "Pm-3n", "share_of_atoms": 0.192, "formation_energy_eV_per_atom": -0.155, "structure_is_from": "the Materials Project"}, {"formula": "MnMoN2", "space_group": "P6_3/mmc", "share_of_atoms": 0.16, "formation_energy_eV_per_atom": -0.646, "structure_is_from": "our own calculations"}, {"formula": "MoGe2", "space_group": "Pnma", "share_of_atoms": 0.048, "formation_energy_eV_per_atom": -0.144, "structure_is_from": "the Materials Project"}], "energy_above_that_mixture_meV_per_atom": 114}, "structure": {"cell": {"a": 3.929, "c": 4.097}, "sites": [["Mo", "1a", 0, 0, 0], ["Mn", "2e", 0, 0.5, 0.5], ["Ge", "1c", 0.5, 0.5, 0], ["N", "1b", 0, 0, 0.5]], "relaxed_in": "r²SCAN", "before_relaxation": {"source": "a calculated one from the Alexandria database", "space_group": "P4/mmm", "cell": {"a": 3.807, "c": 4.143}, "sites": [["Mo", "1a", 0, 0, 0], ["Mn", "2e", 0, 0.5, 0.5], ["Ge", "1c", 0.5, 0.5, 0], ["N", "1b", 0, 0, 0.5]]}}, "notes_on_the_results": {"notes": ["The formation energy is relative to bcc Mo, antiferromagnetic δ-Mn (lower in r²SCAN than its usual form), diamond Ge and N₂ molecules.", "The magnetic order is undecided, since the lowest states are too close to rank with confidence."]}, "run_times": {"relaxation_and_ground_state": ["The learned potential PET-OMat, first guess at the structure, which DFT may not use (5 atoms): 8 s on 4 vCPUs (Intel Xeon).", "r²SCAN single point, 2 runs (5 atoms, spin-polarised): 13 s (150 k-points) and 28 s (490 k-points, light settings) on 4 vCPUs (Intel Xeon).", "r²SCAN relaxation (5 atoms, 600 k-points, spin-polarised, 6 steps): 31 s on 4 vCPUs (Intel Xeon).", "r²SCAN relaxation, 4 runs (spin-polarised): from 6 s (5 atoms, 588 k-points, 6 steps) to 55 s (20 atoms, 192 k-points, 7 steps) on 16 vCPUs, summing to 2.1 min.", "r²SCAN single point, 15 runs: from 8 s (5 atoms, 490 k-points, light settings) to 96 s (10 atoms, 648 k-points, spin-polarised) on 4 vCPUs (Intel Xeon), summing to 6.1 min.", "r²SCAN single point, 3 runs (20 atoms, spin-polarised): from 17 s (160 k-points, light settings) to 30 s (196 k-points, light settings) on 16 vCPUs (Intel Xeon), summing to 75 s.", "r²SCAN single point with band energies (10 atoms, 648 k-points, bands at 164 k-points, spin-polarised): 58 s on 16 vCPUs (Intel Xeon).", "Together these used 99 vCPU-minutes."]}}